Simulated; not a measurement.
{"formula": "Na3LiTeO5", "space_group": "P-1", "property": "refractive index and optical absorption", "method": {"name": "r²SCAN by independent particles, moved to HSE06's gap, without excitons, local fields, phonons or spin–orbit coupling", "program": "dft", "known_error": "In our tests on 54 crystals with direct gaps over 1.2 eV, it missed the refractive index measured below the gap by 3% on average, while Abbe numbers were about a quarter too high, and absorption near the edge was often only half the measured."}, "notes": ["If p, d or f levels of Te form a band edge, spin–orbit coupling mixes them, which can brighten a weak or forbidden transition, though not one that parity forbids, and can shrink the spread between polarisations.", "The remaining notes are on the crystal's structure and ground state.", "The gap in r²SCAN is typically 20 to 30% too narrow, by our tests."], "values": {"refractive_index_at_long_wavelengths": 1.69, "electronic_permittivity": 2.87, "refractive_index_at_589_nm": 1.72, "refractive_index_at_589_nm_by_polarisation": {"at 6° from a": 1.69, "at 46° from c": 1.72, "at 49° from b": 1.74}, "birefringence_at_long_wavelengths": 0.04, "birefringence_at_589_nm": 0.045, "abbe_number": 40, "onset_of_direct_absorption_at_1_per_μm_eV": 4.71, "onset_above_band_gap_eV": 0.41, "onset_of_direct_absorption_at_10_per_μm_eV": 5.44, "direct_absorption_at_589_nm_per_μm": 0, "efficiency_of_an_ideal_solar_cell_0.5_μm_thick_by_direct_absorption_percent": 0.0}, "structure": {"cell": {"a": 5.651, "b": 6.022, "c": 7.687, "alpha": 76.41, "beta": 70.7, "gamma": 73.53}, "sites": [["Na", "2i", 0.0215, 0.2417, 0.4888], ["Na", "2i", 0.1878, 0.0529, 0.1101], ["Na", "2i", 0.2023, 0.5605, 0.0821], ["Li", "2i", 0.3741, 0.8696, 0.6565], ["Te", "2i", 0.3964, 0.3427, 0.6979], ["O", "2i", 0.1424, 0.1616, 0.7713], ["O", "2i", 0.1479, 0.6218, 0.7696], ["O", "2i", 0.3477, 0.4451, 0.4326], ["O", "2i", 0.348, 0.9213, 0.3951], ["O", "2i", 0.4843, 0.276, 0.922]], "relaxed_in": "r²SCAN", "starting_structure": "a calculated one from the Open Quantum Materials Database"}, "ground_state": {"method": "r²SCAN", "program": "dft", "energy_above_hull_meV_per_atom": 0, "magnetic_order": "none"}, "notes_on_the_results": {"notes": ["Every transition is moved up by 1.12 eV, which makes the least direct gap 4.40 eV, as in HSE06. The band gap in HSE06 is 4.30 eV, and without phonons nothing is absorbed between the two.", "The transition across r²SCAN's least direct gap, at Γ, is weak: its Kane energy 2|p|²/m is 0.13 eV, as a mean over polarisations. That is summed over the 2 transitions within about 0.03 eV of the lowest. The first transition at that point whose mean Kane energy is 1 eV or more lies 0.30 eV higher.", "Direct absorption that is under 1 per μm, but can still matter in a thick piece, begins at the least direct gap of 4.40 eV.", "Some polarisation reaches 1 per μm at 4.65 eV, and at 4.96 eV all of them do, a spread of 0.31 eV. The first polarisation lies nearly perpendicular to the ac plane and the last at 27° from a, 74° apart.", "Up to 11 eV, the mean ε₂, smoothed by 0.1 eV, has peaks of 1.4 at 6.2 eV and 5.7 at 10.2 eV.", "The onsets share the error of HSE06's gap. In our tests on crystals other than halides to which it gave 4 to 6 eV, HSE06 missed 14 measured band gaps by 0.4 eV on average, nearly always too narrow, and 28 edges of absorption by as much, either way."]}, "run_times": {"this_property": ["HSE06 single point with band energies (20 atoms, 24 k-points, bands at 6 k-points): 22 s on 16 vCPUs (Intel Xeon).", "r²SCAN single point with independent-particle optics (20 atoms, 80 k-points, 130 bands, k·p interpolation between the k-points): 45 s on 16 vCPUs (Intel Xeon).", "r²SCAN single point with independent-particle optics (20 atoms, 80 k-points, 1 k-point for the optics, 30 empty bands): 7 s on 16 vCPUs (AMD EPYC).", "Together these used 20 vCPU-minutes."]}}